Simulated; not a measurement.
{"formula": "CuZn", "space_group": "Pm-3m", "property": "sound speeds, the Debye temperature, and rough estimates of the thermal conductivity", "method": {"name": "Christoffel's equation for sound, starting from the crystal as relaxed in MS2", "program": "VASP 6.6.1", "run_in": "MS2", "by_quantity": ["Debye temperature, longitudinal speed of sound, transverse speed of sound: MS2, from the elastic constants"], "in_general": "The elastic constants, from strained cells in the ground state's own method, give the speeds and the Debye temperature. Cahill's model gives the conductivity of a glass, and Slack's formula a rough one for the crystal, with no scattering calculated and the anharmonicity guessed from Poisson's ratio. In our test on 51 measured crystals, with r²SCAN's elastic constants, Slack's was typically off by a factor of 2.6, either way. The ground state's own program gives the stresses. Our own scripts fit the elastic constants to them, and apply the published formulas."}, "values": {"longitudinal_sound_speed_of_a_polycrystal_in_km/s": 4.68, "shear_sound_speed_of_a_polycrystal_in_km/s": 2.1, "Debye_mean_of_the_sound_speeds_in_km/s": 2.1, "highest_sound_speed_in_any_direction_in_km/s": 5.57, "lowest_sound_speed_in_any_direction_in_km/s": 0.88, "acoustic_impedance_of_a_polycrystal_in_MRayl": 41.0, "Debye_temperature_from_the_elastic_constants_in_K": 271, "least_lattice_thermal_conductivity_at_300_K_by_Cahill's_model_in_W/(m_K)": 0.84, "lattice_thermal_conductivity_at_300_K_by_Slack's_formula_in_W/(m_K)": null}, "structure": {"cell": {"a": 2.901}, "sites": [["Cu", "1a", 0, 0, 0], ["Zn", "1b", 0.5, 0.5, 0.5]], "relaxed_in": "MS2", "starting_structure": "a measured one from the Crystallography Open Database"}, "notes_on_the_results": {"notes": ["Sound, from the elastic constants by VASP's MS2: in a polycrystal 4.68 km/s lengthwise and 2.10 in shear, from a bulk modulus of 140 GPa, a shear modulus of 38.7 GPa and a density of 8.77 g/cm³. Its acoustic impedance is 41.0 MRayl.", "The three waves' speeds in km/s are 4.13, 3.36 and 3.36 along a. Over all directions they range from 0.88 to 5.57.", "Debye temperature: 271 K, from a mean speed of 2.10 km/s, which is over the single crystal's directions and weights the slowest waves most.", "Cahill's model gives 0.84 W/(m K) at 300 K for the conductivity that its lattice would have as a glass, which is roughly the least that it could have.", "In MS2 it is a metal, whose electrons carry and scatter heat, so Slack's estimate is left out."]}, "run_times": {"this_calculation": ["The learned potential PET-OMat, finite-difference Hessian to precondition DFT's relaxation, 2 runs (2 atoms): 1 s each on 4 vCPUs (AMD EPYC).", "VASP, MS2 relaxation in a fixed cell for the elastic constants, 2 runs (2 atoms, 28×28×28 k-mesh, 1 step): 3.9 to 4.7 min each on 16 vCPUs (AMD EPYC).", "Together these used 2.3 vCPU-hours."]}}